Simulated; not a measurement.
{"formula": "Mg3Ni2Ga", "space_group": "Fd-3m", "property": "Raman spectrum", "method": {"name": "harmonic modes at Γ, from force constants by perturbation theory in r²SCAN", "program": "The DFT code, with our own scripts for the modes and their symmetries", "known_error": "In our tests on 8 metals, half of 23 measured Raman lines were met within 2.1%, but three were 13 to 15% off."}, "notes": ["The lines' areas aren't calculated.", "The k-points can move a metal's low modes far: in our tests a denser mesh raised one by half in one metal, and made a large imaginary one real in another."], "caution": "Some of these results are doubtful; see the notes after them.", "structure": {"origin_choice": 2, "cell": {"a": 11.414}, "sites": [["Mg", "48f", 0.4293, 0.125, 0.125], ["Ni", "32e", 0.2057, 0.2057, 0.2057], ["Ga", "16c", 0, 0, 0]], "relaxed_in": "r²SCAN", "starting_structure": "a measured one from the Crystallography Open Database"}, "values": {"lines_allowed_by_symmetry": 9, "strongest_line_cm-1": null, "strongest_line_percent_of_area": null, "strongest_line_efficiency_1e-9_per_cm_per_sr": null, "total_efficiency_1e-9_per_cm_per_sr": null, "lines": [{"frequency_cm-1": 138, "symmetry": "T2g", "kinetic_energy_and_motion": "Ni 94%"}, {"frequency_cm-1": 161, "symmetry": "Eg", "kinetic_energy_and_motion": "Ni 67%, Mg 33%"}, {"frequency_cm-1": 187, "symmetry": "Eg", "kinetic_energy_and_motion": "Mg 67%, Ni 33%"}, {"frequency_cm-1": 194, "symmetry": "T2g", "kinetic_energy_and_motion": "Ni 70%, Mg 30%"}, {"frequency_cm-1": 200, "symmetry": "A1g", "kinetic_energy_and_motion": "Ni 99%"}, {"frequency_cm-1": 202, "symmetry": "T2g", "kinetic_energy_and_motion": "Mg 67%, Ni 33%"}, {"frequency_cm-1": 256, "symmetry": "A1g", "kinetic_energy_and_motion": "Mg 99%"}, {"frequency_cm-1": 264, "symmetry": "T2g", "kinetic_energy_and_motion": "Mg 98%"}, {"frequency_cm-1": 303, "symmetry": "T2g", "kinetic_energy_and_motion": "Mg 99%"}], "optical_modes_by_where_symmetry_allows_them": {"Raman": "2A1g + 2Eg + 5T2g", "infrared": "6T1u", "neither Raman nor infrared": "3A2u + 3Eu + 3T1g + 4T2u"}}, "ground_state": {"method": "r²SCAN", "program": "dft", "energy_above_hull_meV_per_atom": 0, "magnetic_order": "none"}, "notes_on_the_results": {"notes": ["In r²SCAN the crystal has no gap, so any laser would be in resonance.", "A separate calculation of its harmonic spectrum, by frozen waves, found no imaginary mode at its own wavevectors."]}, "run_times": {"this_property": ["r²SCAN DFPT Γ-point phonons with their ground state (24 atoms, 6×6×6 k-mesh): 56 min on 16 vCPUs (Intel Xeon)."]}}